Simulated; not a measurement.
{"formula": "Ta2VIr", "space_group": "Fm-3m", "property": "optical response and colour of a metal", "method": {"name": "r²SCAN", "program": "dft", "known_error": "In our tests on 21 metals, its reflectance near 633 nm missed the measured one by 4 percentage points in the median, but by 19 to 28 in copper, TiN and AuAl₂, and in an earlier test by 38 in VN."}, "notes": ["The spectrum is that of independent particles, without local fields or spin–orbit coupling. The free electrons' damping isn't calculated, but taken as 0.1 eV. The transitions between bands are smeared by 0.1 eV, and their lifetimes, which would smooth peaks and dips, are left out.", "A reflectance is a flat surface's at normal incidence, and the colour is that of its mirror reflection in daylight. They and ε are means over polarisations. The film is free-standing and has that mean ε, and the sunlight is AM1.5G. The sphere is far smaller than the wavelength, and a value for a range is a mean over photon energy.", "The lowest plasmon is taken as the first energy at which ε₁ rises through zero with an ε₂ under 2, or under 5 if that zero is sharp. The strongest peak of energy loss can lie far higher. Over 8 eV ε₁ often grazes zero, so the plasmon can be many eV wide, and another zero could have counted. Its energy hasn't been tested against measurement."], "structure": {"cell": {"a": 6.307}, "sites": [["Ta", "8c", 0.25, 0.25, 0.25], ["V", "4a", 0, 0, 0], ["Ir", "4b", 0.5, 0.5, 0.5]], "relaxed_in": "r²SCAN", "starting_structure": "a calculated one from the Materials Project"}, "values": {"unscreened_plasma_energy_of_free_electrons_eV": 2.78, "lowest_plasmon_eV": 15.03, "interband_onset_eV": null, "reflectance_percent": {"450 nm": 62, "550 nm": 63, "633 nm": 66, "650 nm": 66}, "permittivity_at_633_nm": {"ε1": -6.1, "ε2": 38}, "interband_ε2": {"0.5 eV": 46, "0.75 eV": 56, "1 eV": 96, "1.25 eV": 55, "1.5 eV": 50, "2 eV": 36, "3 eV": 19, "5 eV": 13}, "plasmonic_quality_−ε1/ε2_at_633_nm": 0.16, "colour_CIELAB": {"L*": 84, "a*": 1, "b*": 2, "C*": 2}, "sunlight_absorbed_by_an_opaque_piece_percent": 34, "daylight_through_a_10_nm_film_percent": 12, "absorption_of_a_small_sphere_in_water_um2_per_um3": {"400 to 700 nm": 10, "700 to 1350 nm": 2.4}, "mean_interband_ε2_from_800_to_2500_nm": 63}, "ground_state": {"method": "r²SCAN", "program": "dft", "energy_above_hull_meV_per_atom": 114, "magnetic_order": "none"}, "notes_on_the_results": {"notes": ["The mean ε₁ first rises through zero at 0.28 eV, but with an ε₂ of 74 that is too damped to count as a plasmon. The lowest zero that is sharp, or has little loss, is the plasmon at 15.03 eV.", "Up to 8 eV, the mean ε₂ of the transitions between bands has local peaks of 96 at 1.0 eV and 16 at 5.4 eV. It is already over 1 at 0.3 eV, the lowest energy that is looked at, so no onset is given. A clear window, in which it stays under 1 just above the plasmon, is looked for only where the plasmon lies under 5 eV.", "The absorption of a small sphere of it in water has no strong, clear peak between 0.5 and 5 eV, but rises to 36 μm² per μm³ by 5 eV. The sphere's plasmon needs ε₁ near −3.5 and a small ε₂.", "The remaining notes are on the crystal's structure and ground state.", "Spin–orbit coupling takes the ground state's density of states at the Fermi level from 0.28 to 0.17 per eV per atom."]}, "run_times": {"this_property": ["r²SCAN single point with independent-particle optics (4 atoms, 1,024 k-points, 69 bands, k·p interpolation between the k-points): 24 s on 4 vCPUs (AMD EPYC)."]}}